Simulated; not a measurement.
{"formula": "Ca4PrO(BO3)3", "space_group": "Cm", "property": "the electronic and static permittivities, Born charges and optical vibrations at Γ", "method": {"name": "the dielectric response, starting from the crystal as relaxed in r²SCAN+rVV10", "program": "our DFT code", "run_in": "r²SCAN+rVV10", "as_run": ["Our DFT code calculated the response to a field by perturbation theory in r²SCAN, and the vibrations at Γ from displacements in r²SCAN+rVV10, for the relaxed crystal."], "by_quantity": ["birefringence: r²SCAN, of the electrons alone, at long wavelengths; in size", "electronic permittivity: r²SCAN", "refractive index: r²SCAN, of the electrons alone, at long wavelengths"], "in_general": "Perturbation theory gives the electronic permittivity and, except in most magnets, the Born charges. Where it can't take the ground state's functional, another stands in. Harmonic vibrations give the ions' part. Against measurements, r²SCAN's electronic permittivity was typically 5% off (HSE06's 2%), at worst 31% high or 66% low, and the top frequency 3%. Across 120 crystals, r²SCAN's static permittivity was typically 4% off below 20, and 21% above. Our DFT code gives the electrons' response and force constants. A repeat uses VASP. Our own scripts take slopes where runs give only forces or Berry phases, impose symmetry and sum rules, find the modes, and apply Gonze and Lee's formulas.", "caveats": ["Our PAW files hold the 4f electrons of Pr in the core, as those of a trivalent ion, so its 4f moments and levels are left out unless a method treats that shell by name."]}, "notes": ["Our DFT code calculated the response to a field by perturbation theory in r²SCAN, and the vibrations at Γ from displacements in r²SCAN+rVV10, for the relaxed crystal."], "caution": "Some of these results are doubtful; see the notes after them.", "values": {"electronic_permittivity": "3.06 (in r²SCAN)", "static_permittivity": null, "refractive_index": "1.749 (in r²SCAN)", "birefringence": "0.033 (in r²SCAN)", "lowest_optical_vibration_at_Γ_in_cm⁻¹": -22, "highest_vibration_at_Γ_without_the_longitudinal_shift_in_cm⁻¹": 1346, "highest_vibration_at_Γ_with_the_longitudinal_shift_in_cm⁻¹": 1360}, "structure": {"cell": {"a": 8.112, "b": 15.944, "c": 3.604, "beta": 101.37}, "sites": [["Ca", "4b", 0, 0.1138, 0], ["Ca", "4b", 0.1277, 0.3179, 0.335], ["Pr", "2a", 0.3547, 0, 0.6647], ["B", "2a", 0.7399, 0, 0.375], ["B", "4b", 0.3133, 0.1949, 0.7584], ["O", "2a", 0.1736, 0, 0.0827], ["O", "2a", 0.5668, 0, 0.2742], ["O", "4b", 0.1592, 0.831, 0.5587], ["O", "4b", 0.3253, 0.4248, 0.425], ["O", "4b", 0.3253, 0.2695, 0.9521], ["O", "4b", 0.4552, 0.1464, 0.7591]], "relaxed_in": "r²SCAN+rVV10", "starting_structure": "a measured one from the Crystallography Open Database"}, "notes_on_the_results": {"notes": ["Electronic permittivity ε∞, with the ions held: 3.08 along b, and from 2.99 to 3.11 in the plane of a and c, with a mean of 3.06. Well below the gap and above the vibrations, the mean gives a refractive index of 1.749, and the birefringence is 0.033.", "Born charges in e, as means over directions, with their range over an element's sites: Ca +2.39 to +2.44, Pr +3.84, B +1.92 to +2.10, O −2.40 to −1.85.", "The static permittivity is too unsure to count as a result. A polar vibration, at 22i cm⁻¹, is too near zero to tell whether the crystal would distort, since for such a vibration a real frequency under 26 cm⁻¹ can't be told from an imaginary one. From the electrons and the real vibrations alone, the static permittivity would be 13.2 along b, and from 8.35 to 10.3 in the plane of a and c, with a mean of 10.6.", "Optical vibrations at Γ, without the longitudinal shift, run from 22i to 1346 cm⁻¹, and number 51. The lowest one's kinetic energy is 52% O, 24% Ca and 24% Pr, and the highest one's 70% B and 29% O. With the field that a long polar wave brings, the highest frequency in any direction is 1360 cm⁻¹.", "By site, the lowest vibration's kinetic energy is 24% Pr, 20% O3, 16% Ca2 and 15% O5."], "on_the_method": {"caveats": ["The static permittivity is too unsure to count as a result. A polar vibration, at 22i cm⁻¹, is too near zero to tell whether the crystal would distort, since for such a vibration a real frequency under 26 cm⁻¹ can't be told from an imaginary one."]}}, "run_times": {"this_calculation": ["Our DFT code, r²SCAN+rVV10 finite-difference Γ-point phonons with their ground state (18 atoms, 48 k-points): 45 min on 16 vCPUs (AMD EPYC).", "Our DFT code, r²SCAN DFPT permittivity and Born charges with their ground state (18 atoms, 48 k-points): 59 s on 16 vCPUs (AMD EPYC).", "Together these used 12 vCPU-hours."]}}